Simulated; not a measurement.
{"formula": "SrTaO2N", "space_group": "C222_1", "property": "refractive index and optical absorption", "method": {"name": "r²SCAN by independent particles, moved to HSE06's gap, without excitons, local fields, phonons or spin–orbit coupling", "program": "dft", "known_error": "In our tests on 54 crystals with direct gaps over 1.2 eV, it missed the refractive index measured below the gap by 3% on average, while Abbe numbers were about a quarter too high, and absorption near the edge was often only half the measured."}, "notes": ["The onsets share the error of HSE06's gap. In our tests on 25 oxides of early transition metals to which it gave 2 to 4 eV, HSE06 missed the measured gap, mostly an edge of absorption, by 0.4 eV on average, and was usually too wide.", "The remaining notes are on the crystal's structure and ground state.", "The gap in r²SCAN is typically 20 to 30% too narrow, by our tests.", "With spin–orbit coupling a gap in r²SCAN is usually too narrow, so it needn't be nearer the real one than the gap without."], "caution": "Some of these results are doubtful; see the notes after them.", "values": {"refractive_index_at_long_wavelengths": 2.44, "electronic_permittivity": 5.95, "refractive_index_at_589_nm": 2.67, "refractive_index_at_589_nm_by_polarisation": {"along a": 2.33, "along b": 2.71, "along c": 2.93}, "birefringence_at_long_wavelengths": 0.331, "birefringence_at_589_nm": 0.597, "abbe_number": null, "onset_of_direct_absorption_at_1_per_μm_eV": 2.27, "onset_above_band_gap_eV": 0.16, "onset_of_direct_absorption_at_10_per_μm_eV": 3.02, "direct_absorption_at_589_nm_per_μm": 0, "efficiency_of_an_ideal_solar_cell_0.5_μm_thick_by_direct_absorption_percent": 16.3}, "structure": {"cell": {"a": 7.966, "b": 8.061, "c": 8.138}, "sites": [["Sr", "8c", 0.2427, 0.0011, 0.2494], ["Ta", "8c", 0.0008, 0.2586, 0.9912], ["O", "4a", 0.9606, 0, 0], ["O", "4b", 0, 0.2375, 0.25], ["O", "8c", 0.249, 0.2124, 0.9997], ["N", "4a", 0.5342, 0, 0], ["N", "4b", 0, 0.7558, 0.25]], "relaxed_in": "r²SCAN", "starting_structure": "a calculated one from the Open Quantum Materials Database"}, "ground_state": {"method": "r²SCAN", "program": "dft", "energy_above_hull_meV_per_atom": 0, "magnetic_order": "none"}, "notes_on_the_results": {"notes": ["Every transition is moved up by 0.64 eV, which makes the least direct gap 2.15 eV, as in HSE06. The band gap in HSE06 is 2.10 eV, and without phonons nothing is absorbed between the two.", "The transition across r²SCAN's least direct gap, at Γ, is weak: its Kane energy 2|p|²/m is 0.02 eV, as a mean over polarisations (0.06 along a, 0.00 along b and 0.00 along c). That is summed over the 2 transitions within about 0.03 eV of the lowest. The first transition at that point whose mean Kane energy is 1 eV or more lies 0.68 eV higher.", "Some polarisation reaches 1 per μm at 2.20 eV, and at 3.13 eV all of them do, a spread of 0.93 eV. By axis, it is first reached at 3.13 eV along a, 2.73 eV along b and 2.20 eV along c.", "Up to 9 eV, the mean ε₂, smoothed by 0.1 eV, has peaks of 5.8 at 5.3 eV and 5.1 at 6.7 eV.", "The mean index rises by 0.1490 from 656 to 486 nm, for an Abbe number of 11.2, which doesn't count, since the crystal absorbs at or near those wavelengths.", "Sunlight (AM1.5G) offers 12.4 mA/cm² above the band gap of 2.10 eV, of which a film 500 nm thick on a mirror, with no reflection at its front, absorbs 9.8. With only the radiative loss of a perfect absorber with that gap, a film's efficiency would be 16.3%.", "Spin–orbit coupling, which is left out, narrows the least direct gap by 0.09 eV, and may move the onsets by as much. The absorption at 589 nm could then be much stronger."]}, "run_times": {"this_property": ["HSE06 single point (20 atoms, 64 k-points): 32 s on 16 vCPUs (AMD EPYC).", "r²SCAN single point with independent-particle optics (20 atoms, 72 k-points, 36-point k-mesh for the optics, 178 bands, k·p interpolation between the k-points): 2.1 min on 4 vCPUs (Intel Xeon).", "r²SCAN single point with independent-particle optics (20 atoms, 72 k-points, 1 k-point for the optics, 69 empty bands): 62 s on 4 vCPUs (Intel Xeon).", "Together these used 21 vCPU-minutes."]}}